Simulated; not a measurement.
{"formula": "MgCoSiO4", "space_group": "Pnma", "property": "phonon spectrum", "method": {"name": "harmonic phonons by finite displacements in r²SCAN+U", "program": "The DFT code for the forces and phonopy 4.13 for the interpolation, with our own scripts for the force constants and sums", "known_error": "In our tests of r²SCAN on magnetic insulators, mostly with a U, the highest optical frequency at Γ, without any longitudinal shift, was typically 1% from the measured one and at worst 35% (17 crystals), and the entropy, which lacks the spins' part, up to 22% too low (4)."}, "notes": ["The force constants are from frozen waves at 8 distinct wavevectors, on a superlattice that is at least 9 Å across.", "Its magnetic state has less symmetry than its space group, as has any distortion that comes with it, which can split modes, and where it makes two kinds of one named point, the softer is listed.", "The LO–TO splitting is from Born charges and ε∞ found by perturbation theory with PBEsol+U, on the crystal as relaxed in PBEsol+U, with a U of 3.32 eV on Co, so the longitudinal modes and the highest frequency are less sure than the rest.", "The optical frequencies at Γ are without the shift of the longitudinal modes.", "On a superlattice under 10 Å across the displacements may be off by 5% or more, since it has few of the long waves on which they rest.", "The sums over the modes are given whether or not the crystal survives to each temperature, and leave out anharmonicity, thermal expansion and the spins' part.", "An instability between the calculated wavevectors could be missed, as could a weak one to a uniform strain.", "The Debye temperature is that of a Debye spectrum with the same mean frequency, and can lie far from the usual one, which rests on the sound waves.", "The dispersion's lines are in the reciprocal axes of the conventional cell, and run from Γ up to the wave that doubles the primitive cell. A point with * is interpolated, which is least sure for the lowest branches, and can make a real mode imaginary. At ζ = 0 the longitudinal modes have their shift for that direction. On a superlattice under 10 Å across, a low mode with * can be off by half or more, as one was in our test of HfVGe.", "Wavevectors q are in the reciprocal axes of the conventional cell.", "The remaining notes are on the crystal's structure and ground state.", "In our tests on oxides, the gap in r²SCAN with a U missed measured ones by 0.5 eV on average, and was about as often too wide as too narrow.", "r²SCAN+U can choose the wrong magnetic order, or give one to a crystal that really has none."], "values": {"has_imaginary_modes": false, "highest_frequency_cm-1": 1036, "optical_frequencies_at_gamma_cm-1": [85, 120, 143, 143, 154, 156, 165, 175, 176, 183, 203, 205, 221, 221, 223, 235, 240, 244, 251, 259, 270, 277, 280, 290, 309, 316, 318, 321, 322, 327, 334, 338, 341, 346, 348, 349, 357, 360, 368, 368, 375, 380, 385, 391, 393, 399, 412, 421, 433, 456, 461, 471, 475, 478, 482, 515, 516, 534, 557, 565, 571, 572, 582, 585, 610, 826, 832, 833, 836, 863, 870, 876, 883, 889, 912, 921, 930, 939, 950, 952, 954], "highest_longitudinal_frequency_at_gamma_cm-1": 1036, "frequencies_at_zone_boundary_cm-1": {"q = (1/2, 0, 0)": [60, 60, 71, 71, 109, 109, 138, 138, 164, 164, 178, 178, 206, 206, 219, 219, 224, 224, 231, 231, 238, 238, 263, 263, 275, 275, 301, 301, 325, 325, 325, 325, 335, 335, 338, 338, 339, 339, 360, 360, 361, 361, 374, 374, 378, 378, 415, 415, 421, 421, 432, 432, 459, 459, 475, 475, 485, 485, 524, 524, 565, 565, 568, 568, 568, 568, 601, 601, 829, 829, 834, 834, 866, 866, 886, 886, 917, 917, 932, 932, 943, 943, 963, 963], "q = (0, 1/2, 0)": [113, 113, 118, 118, 134, 134, 151, 151, 156, 156, 170, 170, 218, 218, 222, 222, 224, 224, 241, 241, 258, 258, 270, 270, 274, 274, 294, 294, 309, 309, 312, 312, 338, 338, 341, 341, 352, 352, 356, 356, 361, 361, 365, 365, 370, 370, 380, 380, 422, 422, 434, 434, 452, 452, 469, 469, 504, 504, 531, 531, 560, 560, 566, 566, 583, 583, 584, 584, 830, 830, 835, 835, 863, 863, 865, 865, 937, 937, 939, 939, 950, 950, 963, 963], "q = (0, 0, 1/2)": [115, 115, 136, 136, 140, 140, 152, 152, 171, 171, 172, 172, 176, 176, 213, 213, 217, 217, 252, 252, 258, 258, 273, 273, 281, 281, 287, 287, 291, 291, 292, 292, 308, 308, 318, 318, 338, 338, 350, 350, 357, 357, 369, 369, 372, 372, 390, 390, 438, 438, 458, 458, 463, 463, 497, 497, 502, 502, 513, 513, 526, 526, 542, 542, 578, 578, 603, 603, 838, 838, 844, 844, 872, 872, 889, 889, 894, 894, 904, 904, 962, 962, 1020, 1020], "q = (1/2, 0, 1/2)": [116, 116, 135, 135, 145, 145, 154, 154, 164, 164, 174, 174, 178, 178, 216, 216, 216, 216, 253, 253, 254, 254, 275, 275, 282, 282, 288, 288, 290, 290, 291, 291, 312, 312, 318, 318, 341, 341, 343, 343, 357, 357, 360, 360, 370, 370, 400, 400, 440, 440, 460, 460, 461, 461, 491, 491, 510, 510, 513, 513, 524, 524, 542, 542, 581, 581, 599, 599, 841, 841, 842, 842, 879, 879, 882, 882, 894, 894, 904, 904, 962, 962, 1020, 1020], "q = (1/2, 1/2, 0)": [118, 118, 118, 118, 134, 134, 134, 134, 166, 166, 166, 166, 223, 223, 223, 223, 237, 237, 237, 237, 262, 262, 262, 262, 281, 281, 281, 281, 303, 303, 303, 303, 345, 345, 345, 345, 349, 349, 349, 349, 371, 371, 371, 371, 375, 375, 375, 375, 424, 424, 424, 424, 463, 463, 463, 463, 516, 516, 516, 516, 562, 562, 562, 562, 584, 584, 584, 584, 833, 833, 833, 833, 864, 864, 864, 864, 938, 938, 938, 938, 956, 956, 956, 956], "q = (1/2, 1/2, 1/2)": [133, 133, 133, 133, 168, 168, 168, 168, 190, 190, 190, 190, 206, 206, 206, 206, 230, 230, 230, 230, 251, 251, 251, 251, 272, 272, 272, 272, 303, 303, 303, 303, 325, 325, 325, 325, 338, 338, 338, 338, 354, 354, 354, 354, 369, 369, 369, 369, 469, 469, 469, 469, 479, 479, 479, 479, 504, 504, 504, 504, 529, 529, 529, 529, 586, 586, 586, 586, 842, 842, 842, 842, 874, 874, 875, 875, 919, 919, 919, 919, 980, 980, 980, 980], "q = (0, 1/2, 1/2)": [138, 138, 139, 139, 166, 166, 167, 167, 187, 187, 187, 187, 194, 194, 218, 218, 221, 221, 236, 236, 253, 253, 255, 255, 263, 263, 278, 278, 296, 296, 306, 307, 319, 319, 326, 326, 337, 337, 340, 340, 350, 350, 356, 357, 371, 371, 376, 376, 465, 465, 473, 473, 477, 477, 480, 480, 501, 501, 510, 510, 523, 523, 531, 531, 584, 584, 589, 589, 840, 840, 843, 843, 866, 866, 884, 884, 918, 918, 919, 919, 979, 979, 980, 980]}, "dispersion_cm-1": {"(ζ, 0, 0)": {"ζ = 0": [0, 0, 0, 85, 120, 143, 143, 154, 156, 165, 175, 176, 183, 205, 211, 221, 221, 223, 235, 240, 244, 251, 259, 270, 280, 280, 290, 309, 316, 318, 321, 322, 327, 334, 338, 341, 346, 348, 349, 360, 368, 368, 375, 380, 380, 385, 393, 399, 412, 421, 433, 452, 456, 461, 471, 475, 478, 498, 516, 534, 550, 557, 565, 571, 572, 583, 585, 610, 826, 832, 834, 836, 863, 870, 883, 889, 912, 921, 929, 930, 939, 950, 954, 963], "ζ = 1/4*": [32, 36, 58, 79, 103, 139, 141, 144, 159, 165, 176, 181, 189, 212, 213, 214, 221, 224, 235, 236, 241, 250, 258, 268, 276, 276, 294, 307, 319, 323, 323, 327, 328, 335, 337, 340, 342, 346, 353, 360, 364, 366, 370, 376, 378, 384, 407, 409, 413, 420, 430, 446, 457, 461, 472, 477, 477, 494, 518, 530, 558, 560, 566, 570, 571, 575, 593, 608, 827, 832, 834, 835, 864, 869, 884, 888, 913, 920, 931, 931, 940, 946, 959, 963], "ζ = 1/2": [60, 60, 71, 71, 109, 109, 138, 138, 164, 164, 178, 178, 206, 206, 219, 219, 224, 224, 231, 231, 238, 238, 263, 263, 275, 275, 301, 301, 325, 325, 325, 325, 335, 335, 338, 338, 339, 339, 360, 360, 361, 361, 374, 374, 378, 378, 415, 415, 421, 421, 432, 432, 459, 459, 475, 475, 485, 485, 524, 524, 565, 565, 568, 568, 568, 568, 601, 601, 829, 829, 834, 834, 866, 866, 886, 886, 917, 917, 932, 932, 943, 943, 963, 963]}, "(0, ζ, 0)": {"ζ = 0": [0, 0, 0, 85, 120, 143, 143, 154, 156, 165, 175, 176, 184, 203, 205, 221, 221, 223, 235, 240, 245, 251, 259, 270, 277, 280, 292, 309, 316, 318, 321, 322, 327, 338, 341, 346, 348, 349, 357, 360, 368, 368, 372, 375, 380, 385, 391, 399, 408, 412, 421, 433, 456, 462, 475, 478, 482, 515, 516, 534, 540, 557, 565, 571, 572, 582, 585, 610, 826, 832, 833, 836, 863, 870, 876, 889, 912, 921, 930, 939, 950, 952, 954, 966], "ζ = 1/4*": [58, 58, 101, 112, 129, 137, 140, 143, 169, 171, 188, 189, 195, 198, 204, 211, 213, 230, 230, 248, 251, 259, 259, 279, 280, 281, 281, 289, 311, 318, 323, 328, 330, 333, 340, 345, 352, 354, 356, 359, 361, 366, 368, 368, 377, 383, 383, 389, 410, 426, 430, 430, 449, 460, 469, 479, 480, 517, 521, 534, 548, 564, 565, 567, 572, 584, 584, 601, 827, 832, 833, 836, 862, 865, 869, 877, 928, 931, 935, 938, 947, 954, 956, 967], "ζ = 1/2": [113, 113, 118, 118, 134, 134, 151, 151, 156, 156, 170, 170, 218, 218, 222, 222, 224, 224, 241, 241, 258, 258, 270, 270, 274, 274, 294, 294, 309, 309, 312, 312, 338, 338, 341, 341, 352, 352, 356, 356, 361, 361, 365, 365, 370, 370, 380, 380, 422, 422, 434, 434, 452, 452, 469, 469, 504, 504, 531, 531, 560, 560, 566, 566, 583, 583, 584, 584, 830, 830, 835, 835, 863, 863, 865, 865, 937, 937, 939, 939, 950, 950, 963, 963]}, "(0, 0, ζ)": {"ζ = 0": [0, 0, 0, 85, 120, 143, 143, 154, 156, 165, 175, 176, 183, 203, 205, 221, 223, 223, 235, 240, 244, 251, 259, 270, 277, 280, 290, 309, 316, 318, 321, 322, 327, 334, 338, 341, 346, 349, 357, 360, 368, 368, 375, 380, 383, 391, 393, 399, 412, 418, 421, 433, 456, 461, 471, 478, 480, 482, 515, 516, 534, 565, 571, 572, 582, 585, 610, 612, 826, 833, 835, 836, 863, 870, 876, 883, 889, 912, 921, 939, 943, 950, 952, 1036], "ζ = 1/4*": [73, 77, 101, 132, 132, 148, 148, 152, 161, 164, 174, 174, 188, 202, 211, 212, 219, 219, 229, 242, 242, 244, 267, 275, 281, 281, 286, 288, 297, 307, 308, 320, 322, 328, 331, 331, 335, 343, 353, 354, 362, 365, 370, 372, 372, 373, 392, 412, 424, 430, 441, 450, 467, 471, 480, 484, 484, 486, 510, 512, 534, 535, 559, 559, 584, 585, 604, 608, 833, 837, 837, 843, 867, 874, 876, 886, 894, 906, 913, 916, 952, 960, 987, 1033], "ζ = 1/2": [115, 115, 136, 136, 140, 140, 152, 152, 171, 171, 172, 172, 176, 176, 213, 213, 217, 217, 252, 252, 258, 258, 273, 273, 281, 281, 287, 287, 291, 291, 292, 292, 308, 308, 318, 318, 338, 338, 350, 350, 357, 357, 369, 369, 372, 372, 390, 390, 438, 438, 458, 458, 463, 463, 497, 497, 502, 502, 513, 513, 526, 526, 542, 542, 578, 578, 603, 603, 838, 838, 844, 844, 872, 872, 889, 889, 894, 894, 904, 904, 962, 962, 1020, 1020]}}, "density_of_states": {"bin_width_cm-1": 100, "percent_of_modes": [1, 14, 19, 22, 11, 12, 0, 0, 10, 8, 1]}, "mean_frequency_cm-1": 443, "mean_frequency_by_element_cm-1": {"Mg": 311, "Co": 212, "Si": 585, "O": 498}, "debye_temperature_of_the_mean_frequency_K": 849, "widest_gap_cm-1": 214, "branch_groups": [{"branches": 68, "range_cm-1": [0, 612], "kinetic_energy_percent": {"O": 55, "Co": 18, "Mg": 18, "Si": 10}}, {"branches": 4, "range_cm-1": [826, 845], "kinetic_energy_percent": {"O": 96}}, {"branches": 12, "range_cm-1": [862, 1036], "kinetic_energy_percent": {"O": 58, "Si": 41}}], "zero_point_energy_meV_per_atom": 82.3, "vibrational_free_energy_meV_per_atom": {"50 K": 82, "100 K": 82, "200 K": 75, "298 K": 63, "600 K": -8, "1000 K": -155}, "vibrational_entropy_J_per_K_mol_atoms": {"50 K": 0.5, "100 K": 2.7, "200 K": 9.1, "298 K": 15.2, "600 K": 29.2, "1000 K": 41.0}, "isochoric_heat_capacity_J_per_K_mol_atoms": {"50 K": 1.4, "100 K": 5.7, "200 K": 13.1, "298 K": 17.3, "600 K": 22.3, "1000 K": 23.9}, "isochoric_specific_heat_at_298_K_J_per_g_K": 0.689, "mean_on_site_force_constant_N_per_m": {"Mg": 153, "Co": 190, "Si": 729, "O": 289}, "rms_displacement_along_one_axis_at_298_K_Å": {"Mg": 0.073, "Co": 0.071, "Si": 0.06, "O": 0.074}, "rms_displacement_along_one_axis_at_0_K_Å": {"Mg": 0.05, "Co": 0.04, "Si": 0.04, "O": 0.053}, "rms_displacement_by_axis_at_298_K_Å": {"Mg": {"a": 0.068, "b": 0.075, "c": 0.074}, "Co": {"a": 0.079, "b": 0.068, "c": 0.064}, "Si": {"a": 0.063, "b": 0.063, "c": 0.054}, "O": {"a": 0.077, "b": 0.075, "c": 0.068}}}, "structure": {"cell": {"a": 10.253, "b": 5.975, "c": 4.782}, "sites": [["Mg", "4c", 0.2237, 0.25, 0.492], ["Co", "4a", 0, 0, 0], ["Si", "4c", 0.4048, 0.25, 0.9272], ["O", "4c", 0.0527, 0.25, 0.7108], ["O", "4c", 0.4048, 0.25, 0.2671], ["O", "8d", 0.1649, 0.5333, 0.2805]], "relaxed_in": "r²SCAN+U (U = 2.3 eV on Co)", "starting_structure": "a calculated one from the Open Quantum Materials Database"}, "ground_state": {"method": "r²SCAN+U", "program": "dft", "energy_above_hull_meV_per_atom": 0, "magnetic_order": "antiferromagnetic"}, "notes_on_the_results": {"notes": ["The zone's boundary is listed only where a wave doubles the cell. The softest mode there has 40% of its kinetic energy on Co, 34% on O, 15% on Si and 11% on Mg, and moves the atoms mostly along b.", "The forces are those of its calculated antiferromagnetic order at 0 K."]}, "run_times": {"this_property": ["r²SCAN+U single point, 210 runs (spin-polarised): from 40 s (56 atoms, 32 k-points) to 5.3 min (112 atoms, 16 k-points) on 16 vCPUs, summing to 9.2 h.", "PBEsol+U single point, 2 runs (56 atoms, 16 k-points, spin-polarised): 38 to 42 s each on 4 vCPUs (Intel Xeon).", "PBEsol+U single point (56 atoms, 72 k-points, spin-polarised): 33 s on 16 vCPUs (Intel Xeon).", "PBEsol+U search for the lowest filling of the orbitals (56 atoms, 4 k-points, spin-polarised, light settings): 2.9 min on 4 vCPUs (Intel Xeon).", "PBEsol+U relaxation (56 atoms, 16 k-points, spin-polarised, 5 steps): 27 s on 16 vCPUs (Intel Xeon).", "PBEsol+U single point with band energies, 2 runs (56 atoms, 72 k-points, spin-polarised): 72 s (bands at 15 k-points) and 2.9 min (bands at 55 k-points) on 16 vCPUs (Intel Xeon).", "PBEsol+U DFPT permittivity and Born charges with their ground state (56 atoms, 24 k-points, 96-point k-mesh for the field's response in a reduced basis, spin-polarised): 10 min on 32 vCPUs (Intel Xeon).", "phonopy, phonon spectrum and thermal properties from given force constants (28 atoms): 12 s on 4 vCPUs (Intel Xeon).", "phonopy, phonon density of states from given force constants (28 atoms): 2 s on 4 vCPUs (Intel Xeon).", "phonopy, phonon dispersion from given force constants (28 atoms): 2 s on 4 vCPUs (Intel Xeon).", "Together these used 154 vCPU-hours."]}}